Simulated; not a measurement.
{"formula": "Ta2C", "space_group": "P-3m1", "property": "relaxed structure and ground state", "method": {"name": "AM05", "program": "VASP 6.6.1", "in_general": "The crystal is relaxed with density functional theory in VASP, a plane-wave PAW code, using AM05, a GGA functional, with spin. DFT starts from a learned potential's guess (PET-MAD or PET-OMat) where that lies near the starting structure, and from the starting structure too where the guess goes far. A few collinear magnetic orders are tried wherever a moment survives, and the relaxation keeps the starting symmetry unless such an order lowers it. All this is at 0 K, for perfectly ordered crystals, without zero-point energy, spin–orbit coupling, a Hubbard U or long-range dispersion forces. VASP gives the energies, forces and stresses, and our own optimiser moves the atoms and the cell, with the stress corrected for the finite cutoff."}, "values": {"volume_Å3_per_atom": 13.55, "density_g_per_cm3": 15.27, "band_gap_eV": 0.0, "magnetic_order": "none"}, "structure": {"cell": {"a": 3.09, "c": 4.917}, "sites": [["Ta", "2d", "1/3", "2/3", 0.2529], ["C", "1a", 0, 0, 0]], "relaxed_in": "AM05", "starting_structure": "a measured one from the Crystallography Open Database", "before_relaxation": {"space_group": "P-3m1", "cell": {"a": 3.106, "c": 4.946}, "sites": [["Ta", "2d", "1/3", "2/3", 0.252], ["C", "1a", 0, 0, 0]]}}, "measured": ["Measured at an unlisted temperature: a = 3.106 Å and c = 4.946 Å (Zeitschrift für Kristallographie - New Crystal Structures 216, 329, 2001; COD 8101059). The relaxed volume is 1.6% smaller. In the measured cell, the relaxed fractional coordinates put every atom within 0.01 Å of its measured place."], "notes_on_the_results": {"notes": ["Relaxed Ta₂C: space group P-3m1, 3 atoms in the primitive cell, 13.55 Å³ per atom, 15.27 g/cm³", "Neighbours: Ta has 3 C at 2.17 Å and 12 Ta (3 at 3.01, 3 at 3.06 and 6 at 3.09 Å). C has 6 Ta at 2.17 Å [CTa₆ octahedron].", "Elemental C couldn't be calculated in AM05, so there is no formation energy.", "Magnetism: no moments. No lower state came from starting with parallel spins.", "Band gap (AM05): none, so it is a metal. Its electrons could fill whole bands, but these overlap the next by at least 0.80 eV. The density of states at the Fermi level, averaged over about 0.1 eV, is 0.22 per eV per atom."]}, "run_times": {"this_calculation": ["VASP, AM05 single point, 3 runs (3 atoms, light settings): from 15 s (700 k-points) to 22 s (700 k-points, spin-polarised) on 16 vCPUs, summing to 54 s.", "The learned potential PET-OMat, finite-difference Hessian to precondition DFT's relaxation, 2 runs (3 atoms): 8 s each on 4 vCPUs (Intel Xeon).", "VASP, AM05 relaxation, 2 runs (3 atoms): 48 s (576 k-points, 4 steps) and 1.8 min (3,179 k-points, 3 steps) on 16 vCPUs (AMD EPYC).", "VASP, AM05 single point with band energies (3 atoms, 1,352 k-points, bands at 349 k-points): 26 s on 16 vCPUs (Intel Xeon).", "Together these used 64 vCPU-minutes."]}}